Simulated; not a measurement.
{"formula": "FeCuAl2", "space_group": "P4/mmm", "property": "electric field gradients and quadrupole couplings", "method": {"name": "r²SCAN", "program": "dft", "known_error": "In our tests on 74 crystals, none a known magnet or with a U, 83 quadrupole couplings lay typically 10% from the measured ones, but small ones can be far off, and in four salts with nearly degenerate d orbitals Fe's Mössbauer splittings were mostly 1.6 to 3 times too large."}, "notes": ["The gradients are for atoms at rest. Vzz is the tensor's principal value of largest size. A coupling is the size of eQVzz/h, for the isotope's tabulated quadrupole moment Q (Stone, IAEA, INDC(NDS)-0833, 2021).", "The gradients are those of the magnetic state, whose order, uneven filling of the orbitals or slight distortion can give a site a gradient or an asymmetry that the structure's symmetry forbids. Where it makes a site's atoms differ, the largest is given. An NQR line leaves out the hyperfine field of that order, which would split it.", "The remaining notes are on the crystal's structure and ground state.", "r²SCAN can give a metal moments that are too large, or that the real one lacks, and can choose the wrong order."], "caution": "Some of these results are doubtful; see the notes after them.", "structure": {"cell": {"a": 2.937, "c": 5.739}, "sites": [["Fe", "1a", 0, 0, 0], ["Cu", "1b", 0, 0, 0.5], ["Al", "2h", 0.5, 0.5, 0.2339]], "relaxed_in": "r²SCAN", "starting_structure": "a calculated one from the Alexandria database"}, "values": {"sites": {"Fe": {"Vzz_1e21_V_per_m2": 2.93, "asymmetry": 0.0}, "Cu": {"Vzz_1e21_V_per_m2": -2.64, "asymmetry": 0.0, "Vzz_axis": "along c (towards a neighbouring Fe)", "isotope": "63Cu", "quadrupole_coupling_size_MHz": 14.0, "highest_NQR_line_MHz": 7.02}, "Al": {"Vzz_1e21_V_per_m2": 0.3, "asymmetry": 0.0, "isotope": "27Al", "quadrupole_coupling_size_MHz": 1.06, "highest_NQR_line_MHz": 0.319}}}, "ground_state": {"method": "r²SCAN", "program": "dft", "energy_above_hull_meV_per_atom": 0, "magnetic_order": "antiferromagnetic"}, "notes_on_the_results": {"notes": ["By Löwdin's projections, Cu's d orbitals hold 9.71 electrons, and dxy + dx²−y² − (dxz + dyz)/2 − dz² is +0.01, with z along the axis of Vzz. These counts move charge from anions to cations, so they compare only between sites with like neighbours, and to about 0.03 electron. A positive imbalance makes Vzz more positive, but uneven p orbitals, which aren't counted, often outweigh it.", "At Fe and Al, a coarser mesh of k-points may change the gradient by up to a quarter, or by 0.04 × 10²¹ V/m² where it is small."]}, "run_times": {"this_property": ["r²SCAN single point with electric field gradients, 2 runs (8 atoms, spin-polarised): 17 s (1,936 k-points) and 32 s (3,920 k-points) on 16 vCPUs (AMD EPYC).", "r²SCAN single point (8 atoms, 864 k-points, spin-polarised): 41 s on 4 vCPUs (AMD EPYC).", "Together these used 16 vCPU-minutes."]}}